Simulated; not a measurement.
{"material": "amorphous SiO₂/largely crystalline HfO₂ with an oxide layer of 75% Ce and 25% Sr", "family": "dipole layers between amorphous silica and largely crystalline hafnia", "design": {"dopant": "Sr", "codopant": "Ce", "share": 75}, "added_cations_1e14_per_cm2": {"Ce": 5.44, "Sr": 1.81}, "method": "Learned potentials made this structure. NEP89 quenched the two films, and PET-MAD relaxed them, and then, with every mass set to 25 u, melted the middle of the stack at 5000 K, held it at 3200 K for 4.5 ps, cooled it to 1400 K in 9 ps and then to 100 K, and relaxed it. r²SCAN at 500 eV (PAW, Γ point, dipole correction) then relaxed it for up to 12 steps, towards 0.12 eV/Å. Atoms tagged 0 stayed where the potentials put them, and those tagged 2 moved as one body. The undoped stacks' and crystalline oxides' values were calculated beforehand in the DFT code, with the same PAW files. A threshold shift is the vacuum step of a blank, which is the same stack with a layer of HfO₂, less this stack's.", "check_against_measurements": "This method missed its check: for six elements, differences between mean shifts were 0.32 V off, where 0.25 was allowed and predicting no change gives 0.44. That supports a large change's direction, and not its size. The other quantities are unchecked. No measured shift was compared for Ce. Measured with Sr alone, in other stacks: the most negative of five caps of unknown dose (Kirsch et al., Applied Physics Letters, 2008), whose shifts were 0.25 to 0.6 V in size (Sivasubramani et al., VLSI Symposium 2007).", "limits": "There is no silicon channel, gate metal or fixed charge, and the layer was put at the interface by hand. The potentials have no explicit long-range electrostatics. PET-MAD's energies favour large dipoles more than r²SCAN's do, so it probably exaggerates differences between layers. The slab's free faces can set its gap. The melt's height is fixed by an assumed volume for each oxide, which the added thickness mostly repeats.", "note": "This is one small glass. Its step scatters from glass to glass by 0.6 to 1.2 V, depending on the layer, so only the mean of many is a prediction. A state's shares are as the DFT code divides it among the atoms, and another division would give other shares.", "zero_of_the_shifts": "The blank only adds HfO₂ to HfO₂, which should shift nothing, yet its vacuum step lies 0.26 ± 0.05 V from that of the stack with no layer, for an unknown cause. So the zero of these shifts is unsure by about that much, and those from the blank were mostly more negative than the measured ones.", "threshold_shift_of_all_cells_V": {"mean": -0.599, "standard_error": 0.063, "cells": 122, "mean_from_the_stack_with_no_layer": -0.347}, "r2SCAN": {"vacuum_step_hafnia_less_silica_eV": -0.702, "slab_gap_eV": 1.612, "highest_filled_state_shares": {"O": 0.94, "Si": 0.0, "Hf": 0.03, "Ce": 0.03, "Sr": 0.0}, "lowest_empty_state_shares": {"O": 0.03, "Si": 0.0, "Hf": 0.0, "Ce": 0.96, "Sr": 0.0}, "threshold_shift_V": -0.401, "largest_force_left_eV_per_angstrom": 0.093, "dopants": {"Ce": {"effective_coordination_number": 4.94, "oxygen_bond_angstrom": 2.238, "share_of_its_oxygens_on_Si": 0.3, "share_of_its_oxygens_on_Hf": 0.8}, "Sr": {"effective_coordination_number": 5.46, "oxygen_bond_angstrom": 2.555, "share_of_its_oxygens_on_Si": 0.83, "share_of_its_oxygens_on_Hf": 0.5}}, "Si_O_Si_bridges": 37, "oxygens_on_one_Si": 21, "O_O_bonds": 0}, "structure_from_the_learned_potentials": {"cell_angstrom": [10.5, 10.5, 28.0], "elements": "O Si O Si O O Si Si O Si O Si O O O O Si O O O O Si Si O O O Si O O O O O Si O O O O Si O O O O Si O O Si Si Si O O O Si O O Si O O O O O O Si Si O O O O O Si Si Si Si O O O O O Hf O Hf O Hf O O O O Hf O O O Hf O O O Hf Hf O O O O O Hf O O O Hf O O O O O Hf Hf Hf Hf Hf Hf O O Hf O O O O Hf Hf O Hf O O Hf O Hf O O O O Hf Hf Hf O O O O Ce Ce Ce O O Ce O O O O Ce O O O Sr O Sr Ce O O O O", "tags": "1100011110000011101010000110011010101000100101000000110010011111111111001212111211112212122112111112212212221221121221222122121222221111221212111111111111111111111111", "positions_angstrom": [[7.565, 9.605, 17.352], [8.923, 4.583, 12.172], [5.775, 4.204, 5.282], [0.482, 7.724, 5.925], [7.397, 4.171, 7.292], [2.742, 3.521, 9.636], [5.891, 0.894, 9.946], [1.55, 5.424, 12.66], [7.872, 4.571, 13.391], [7.151, 4.893, 5.845], [1.87, 5.605, 8.161], [2.647, 4.184, 8.171], [4.549, 8.046, 6.183], [10.038, 4.964, 7.157], [6.616, 2.249, 9.3], [8.184, 5.674, 11.18], [5.757, 6.992, 9.62], [0.224, 9.252, 5.381], [7.484, 7.565, 9.485], [6.677, 8.81, 7.296], [5.865, 1.227, 11.544], [1.114, 0.074, 5.834], [10.056, 5.0, 5.526], [2.691, 8.866, 8.086], [0.391, 0.531, 7.202], [4.579, 1.908, 16.683], [3.71, 2.246, 15.332], [0.072, 7.45, 7.501], [1.223, 1.496, 5.052], [10.035, 6.164, 9.578], [0.808, 2.302, 11.177], [8.544, 4.627, 5.021], [3.602, 9.408, 9.4], [0.797, 4.043, 5.045], [2.444, 4.201, 12.052], [3.434, 2.932, 5.336], [6.954, 10.159, 9.668], [5.918, 7.465, 6.814], [4.088, 4.281, 7.436], [10.306, 6.548, 5.043], [0.616, 9.431, 16.686], [8.363, 1.619, 7.387], [0.286, 5.98, 8.181], [8.876, 3.18, 11.314], [2.669, 10.062, 5.887], [0.006, 7.086, 15.46], [9.507, 0.617, 8.009], [7.537, 9.067, 8.642], [5.611, 6.534, 8.107], [2.092, 7.518, 5.873], [8.942, 9.605, 8.114], [4.738, 3.371, 6.239], [1.988, 5.468, 14.245], [9.778, 1.343, 9.414], [7.131, 2.637, 7.776], [1.788, 3.089, 7.299], [9.095, 7.594, 16.103], [5.706, 2.26, 7.01], [6.842, 6.506, 5.877], [9.268, 8.189, 11.262], [4.483, 0.319, 9.274], [9.771, 1.865, 10.948], [9.152, 1.744, 15.044], [5.428, 6.072, 10.822], [2.745, 0.985, 14.883], [9.282, 0.602, 11.806], [4.826, 8.314, 9.706], [2.701, 9.31, 10.696], [2.297, 2.904, 11.091], [8.882, 6.918, 10.463], [1.808, 2.898, 5.661], [3.081, 8.616, 6.521], [10.288, 2.878, 15.008], [2.361, 8.969, 22.975], [9.962, 5.663, 14.87], [5.861, 8.967, 22.971], [9.945, 7.917, 18.758], [4.083, 5.892, 15.25], [9.453, 5.276, 19.402], [4.112, 2.57, 22.537], [0.625, 8.229, 14.498], [0.707, 9.604, 18.669], [0.745, 1.094, 17.899], [6.461, 2.705, 18.291], [4.114, 4.039, 21.146], [7.613, 4.038, 21.155], [4.057, 0.813, 18.494], [2.37, 6.526, 22.919], [7.546, 6.197, 17.762], [0.611, 4.042, 21.158], [7.611, 2.565, 22.542], [7.836, 1.87, 14.094], [5.887, 0.236, 19.215], [9.361, 6.525, 22.926], [3.84, 6.938, 18.902], [0.892, 4.358, 15.649], [2.762, 9.553, 13.352], [3.824, 5.726, 17.346], [2.327, 5.352, 19.418], [2.365, 3.718, 22.967], [7.615, 1.313, 20.955], [2.275, 9.478, 15.39], [4.12, 6.568, 20.961], [0.604, 1.316, 20.96], [3.532, 7.905, 15.289], [5.864, 5.157, 21.443], [0.609, 9.288, 21.161], [7.614, 6.566, 20.964], [1.034, 6.531, 16.598], [4.11, 9.288, 21.154], [9.359, 3.717, 22.975], [4.096, 0.568, 13.02], [7.802, 4.284, 18.602], [4.113, 7.819, 22.548], [0.666, 6.251, 18.651], [0.611, 7.821, 22.554], [9.361, 5.158, 21.451], [5.256, 9.337, 12.337], [5.862, 1.274, 22.907], [7.611, 7.818, 22.551], [4.11, 1.313, 20.955], [9.295, 10.343, 19.332], [7.613, 9.285, 21.157], [5.863, 6.524, 22.92], [9.122, 9.621, 15.936], [0.61, 2.57, 22.545], [4.523, 2.45, 13.941], [5.862, 10.401, 21.438], [0.613, 6.568, 20.969], [9.359, 8.969, 22.979], [2.36, 10.405, 21.444], [5.859, 3.716, 22.968], [4.742, 3.848, 17.736], [5.746, 4.967, 19.244], [5.499, 4.482, 15.886], [2.084, 7.9, 18.776], [2.36, 1.278, 22.912], [9.36, 10.405, 21.445], [7.775, 1.095, 18.514], [2.364, 5.158, 21.445], [1.925, 6.839, 11.989], [9.357, 1.275, 22.918], [3.293, 2.702, 18.676], [5.453, 7.996, 18.403], [5.588, 9.035, 16.043], [0.88, 2.689, 18.979], [7.712, 7.908, 18.858], [5.92, 7.014, 15.452], [5.401, 0.009, 14.562], [7.442, 0.062, 13.011], [3.277, 1.76, 11.595], [9.832, 0.335, 14.482], [8.254, 4.04, 16.668], [2.436, 10.472, 19.399], [7.603, 5.522, 15.477], [9.024, 2.628, 18.977], [4.533, 5.957, 13.32], [2.878, 3.607, 15.772], [0.635, 9.289, 12.128], [0.613, 4.319, 17.6], [5.583, 3.97, 12.298], [3.954, 7.75, 12.21], [8.659, 1.177, 16.536], [10.479, 5.014, 12.395], [7.664, 9.21, 14.583], [3.614, 9.946, 16.984]]}, "structure_after_r2SCAN": {"cell_angstrom": [10.5, 10.5, 28.0], "elements": "O Si O Si O O Si Si O Si O Si O O O O Si O O O O Si Si O O O Si O O O O O Si O O O O Si O O O O Si O O Si Si Si O O O Si O O Si O O O O O O Si Si O O O O O Si Si Si Si O O O O O Hf O Hf O Hf O O O O Hf O O O Hf O O O Hf Hf O O O O O Hf O O O Hf O O O O O Hf Hf Hf Hf Hf Hf O O Hf O O O O Hf Hf O Hf O O Hf O Hf O O O O Hf Hf Hf O O O O Ce Ce Ce O O Ce O O O O Ce O O O Sr O Sr Ce O O O O", "tags": "1100011110000011101010000110011010101000100101000000110010011111111111001212111211112212122112111112212212221221121221222122121222221111221212111111111111111111111111", "positions_angstrom": [[7.85, 9.564, 17.398], [9.035, 4.568, 12.191], [5.775, 4.204, 5.282], [0.482, 7.724, 5.925], [7.397, 4.171, 7.292], [2.78, 3.516, 9.631], [5.911, 0.891, 9.956], [1.659, 5.403, 12.704], [8.024, 4.526, 13.437], [7.151, 4.893, 5.845], [1.87, 5.605, 8.161], [2.647, 4.184, 8.171], [4.549, 8.046, 6.183], [10.038, 4.964, 7.157], [6.615, 2.256, 9.3], [8.247, 5.676, 11.242], [5.768, 7.003, 9.617], [0.224, 9.252, 5.381], [7.494, 7.57, 9.499], [6.677, 8.81, 7.296], [5.933, 1.22, 11.555], [1.114, 0.074, 5.834], [10.056, 5.0, 5.526], [2.691, 8.866, 8.086], [0.391, 0.531, 7.202], [4.86, 1.869, 16.703], [3.969, 2.221, 15.37], [0.072, 7.45, 7.501], [1.223, 1.496, 5.052], [10.027, 6.154, 9.574], [0.885, 2.29, 11.148], [8.544, 4.627, 5.021], [3.604, 9.408, 9.412], [0.797, 4.043, 5.045], [2.533, 4.188, 12.058], [3.434, 2.932, 5.336], [6.969, 10.164, 9.662], [5.918, 7.465, 6.814], [4.088, 4.281, 7.436], [10.306, 6.548, 5.043], [0.898, 9.37, 16.77], [8.363, 1.619, 7.387], [0.286, 5.98, 8.181], [8.966, 3.183, 11.307], [2.669, 10.062, 5.887], [0.214, 7.026, 15.543], [9.507, 0.617, 8.009], [7.537, 9.067, 8.642], [5.611, 6.534, 8.107], [2.092, 7.518, 5.873], [8.942, 9.605, 8.114], [4.738, 3.371, 6.239], [2.159, 5.436, 14.268], [9.783, 1.334, 9.418], [7.131, 2.637, 7.776], [1.788, 3.089, 7.299], [9.316, 7.55, 16.208], [5.706, 2.26, 7.01], [6.842, 6.506, 5.877], [9.316, 8.197, 11.267], [4.498, 0.322, 9.293], [9.845, 1.849, 10.953], [9.463, 1.684, 15.091], [5.461, 6.08, 10.823], [3.011, 0.944, 14.943], [9.38, 0.602, 11.845], [4.835, 8.318, 9.694], [2.718, 9.313, 10.713], [2.373, 2.896, 11.094], [8.909, 6.922, 10.488], [1.808, 2.898, 5.661], [3.081, 8.616, 6.521], [10.566, 2.846, 15.037], [2.681, 8.916, 23.044], [10.165, 5.611, 14.943], [6.182, 8.914, 23.04], [10.257, 7.855, 18.833], [4.356, 5.899, 15.312], [9.772, 5.214, 19.461], [4.432, 2.517, 22.606], [0.791, 8.193, 14.58], [1.025, 9.544, 18.747], [1.086, 1.044, 17.96], [6.76, 2.655, 18.337], [4.434, 3.986, 21.216], [7.934, 3.985, 21.225], [4.361, 0.766, 18.557], [2.69, 6.474, 22.989], [7.804, 6.127, 17.833], [0.931, 3.989, 21.228], [7.931, 2.512, 22.611], [8.127, 1.797, 14.166], [6.192, 0.177, 19.264], [9.681, 6.472, 22.996], [4.16, 6.869, 18.973], [1.147, 4.319, 15.713], [2.898, 9.539, 13.386], [4.106, 5.684, 17.394], [2.645, 5.284, 19.483], [2.685, 3.665, 23.036], [7.936, 1.26, 21.025], [2.507, 9.448, 15.441], [4.44, 6.515, 21.03], [0.924, 1.263, 21.03], [3.768, 7.891, 15.3], [6.184, 5.104, 21.513], [0.929, 9.235, 21.231], [7.935, 6.513, 21.034], [1.275, 6.478, 16.652], [4.43, 9.235, 21.224], [9.68, 3.664, 23.044], [4.225, 0.563, 13.016], [8.103, 4.231, 18.681], [4.433, 7.766, 22.617], [0.979, 6.182, 18.723], [0.931, 7.768, 22.624], [9.682, 5.105, 21.52], [5.349, 9.318, 12.307], [6.183, 1.221, 22.976], [7.932, 7.765, 22.62], [4.431, 1.26, 21.025], [9.609, 10.288, 19.389], [7.934, 9.232, 21.226], [6.183, 6.471, 22.99], [9.414, 9.575, 15.972], [0.93, 2.517, 22.614], [4.727, 2.421, 13.946], [6.183, 10.348, 21.507], [0.934, 6.516, 21.039], [9.68, 8.916, 23.048], [2.68, 10.352, 21.513], [6.179, 3.663, 23.037], [5.043, 3.802, 17.789], [6.023, 4.927, 19.302], [5.773, 4.452, 15.921], [2.406, 7.834, 18.83], [2.68, 1.225, 22.981], [9.68, 10.352, 21.514], [8.082, 1.044, 18.586], [2.685, 5.105, 21.514], [2.014, 6.826, 12.036], [9.678, 1.222, 22.987], [3.62, 2.655, 18.73], [5.754, 7.943, 18.437], [5.869, 9.032, 16.096], [1.192, 2.634, 19.056], [8.029, 7.857, 18.89], [6.149, 7.001, 15.516], [5.65, -0.017, 14.491], [7.533, 0.064, 13.067], [3.347, 1.752, 11.616], [10.192, 0.293, 14.548], [8.544, 3.981, 16.752], [2.768, 10.415, 19.459], [7.846, 5.447, 15.544], [9.322, 2.573, 19.046], [4.731, 5.943, 13.371], [3.128, 3.568, 15.812], [0.706, 9.27, 12.221], [0.924, 4.259, 17.669], [5.729, 3.994, 12.296], [4.039, 7.726, 12.255], [8.984, 1.119, 16.586], [10.584, 5.01, 12.417], [7.908, 9.215, 14.651], [3.925, 9.899, 17.006]]}, "run_times": ["melt and quench of 2 cells with the learned potential PET-MAD, 64 runs (166 atoms): 2,033 to 5,588 s each on 4 vCPUs (AMD EPYC, Intel Xeon).", "r²SCAN relaxation, 128 runs (166 atoms): 487 to 14,001 s each on 16 vCPUs (AMD EPYC, Intel Xeon).", "HSE06 single point, 4 runs (166 atoms): 531 to 1,068 s each on 16 vCPUs (AMD EPYC, Intel Xeon)."]}